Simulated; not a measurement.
{"material": "amorphous Zr₉₁Hf₉ oxide", "nominal_atomic_percent": {"Hf": 3.0, "O": 66.67, "Zr": 30.33}, "how_its_cells_were_made": "The learned potential PET-MAD-S 1.6 cooled 6 melts of about 99 atoms (starting temperature 3600 to 4200 K) at 78 to 280 K/ps, with its pressure corrected to DFT's, to 45% of their starting temperature, and then to 300 K in a few ps. VASP, in r²SCAN+rVV10 without spin, then relaxed each glass's atoms and volume at 0 K. Springs kept the hot anions from pairing. So fast a quench leaves more disorder than a real glass has, and the composition may really crystallise or unmix.", "cell": "Number 6 of 6. One cell's values scatter about the glass's.", "atoms_in_the_cell": {"Hf": 3, "O": 66, "Zr": 30}, "structure": {"method": "A learned potential's quench, last relaxed in r²SCAN+rVV10 by our DFT code.", "cubic_cell_side_angstrom": 10.756, "positions_angstrom": {"Hf": [[9.62, 2.02, 9.67], [6.0, 9.01, 1.25], [4.18, 9.26, 6.58]], "O": [[2.25, 0.35, 0.03], [1.97, 0.25, 3.91], [5.14, 8.31, 5.09], [8.35, 7.5, 4.72], [5.36, 10.17, 10.52], [10.67, 2.89, 3.16], [10.7, 9.04, 6.78], [1.8, 3.56, 4.97], [2.58, 7.91, 3.21], [4.36, 0.09, 7.92], [3.66, 7.35, 7.27], [4.67, 9.7, 2.67], [9.86, 8.74, 9.8], [0.33, 3.58, 9.42], [5.96, 4.01, 7.41], [4.63, 7.36, 1.11], [5.98, 1.89, 8.76], [2.04, 8.94, 9.2], [0.16, 6.22, 9.58], [2.62, 6.26, 10.26], [2.51, 2.11, 2.21], [10.0, 0.44, 4.0], [2.3, 9.66, 6.62], [6.41, 7.63, 2.85], [2.77, 5.07, 7.87], [5.36, 3.54, 0.21], [1.62, 1.25, 6.83], [7.68, 10.01, 4.45], [9.17, 7.47, 2.14], [0.46, 6.1, 4.62], [7.72, 9.91, 1.67], [9.27, 4.9, 3.41], [2.84, 3.88, 0.31], [10.36, 2.03, 0.81], [3.79, 5.7, 4.74], [8.29, 5.72, 9.28], [8.95, 2.95, 5.28], [6.69, 2.13, 5.79], [7.63, 2.38, 2.82], [3.84, 3.35, 6.35], [0.18, 0.29, 9.15], [4.95, 1.49, 1.66], [9.08, 5.41, 6.29], [4.55, 0.34, 5.38], [6.34, 6.41, 6.71], [0.64, 7.62, 0.87], [1.66, 5.27, 2.28], [8.3, 0.41, 9.35], [7.28, 4.84, 1.63], [0.02, 8.64, 4.24], [5.57, 5.65, 9.42], [4.53, 5.1, 2.36], [0.18, 3.74, 6.86], [10.68, 10.14, 1.73], [9.86, 0.62, 6.62], [4.52, 2.76, 3.78], [8.56, 3.29, 8.25], [8.13, 2.92, 10.73], [9.93, 5.11, 0.85], [7.5, 10.43, 6.94], [6.61, 4.83, 4.34], [2.99, 2.12, 8.89], [7.3, 7.89, 10.49], [5.87, 8.79, 7.86], [0.5, 6.45, 7.25], [8.43, 8.01, 7.43]], "Zr": [[4.33, 5.51, 0.31], [3.96, 0.66, 3.41], [10.57, 4.12, 4.84], [7.71, 6.1, 3.14], [10.11, 7.32, 5.84], [7.06, 8.57, 5.84], [2.03, 3.22, 7.29], [8.35, 1.0, 5.35], [6.32, 10.66, 8.95], [5.05, 1.89, 6.83], [3.52, 2.0, 0.3], [9.98, 4.95, 8.19], [0.84, 7.17, 2.89], [0.76, 9.49, 10.74], [2.99, 4.09, 3.51], [9.07, 3.46, 1.86], [4.43, 5.47, 6.66], [0.72, 10.51, 5.53], [0.66, 1.19, 2.47], [7.46, 4.16, 6.0], [1.11, 4.97, 0.22], [9.35, 9.88, 8.05], [4.42, 7.23, 3.3], [2.01, 7.0, 8.46], [2.25, 0.23, 8.49], [9.31, 7.02, 0.09], [6.83, 7.09, 8.65], [9.04, 9.45, 2.99], [5.94, 3.26, 2.33], [6.77, 3.76, 9.42]]}}, "density": {"method": "The volume that VASP's r²SCAN+rVV10 gave after the learned potential's quench.", "known_error": "It was 4% from the measured density (root mean square) in 45 oxide glasses and dense films.", "g_per_cm3": 5.78}, "thermal_conductivity": {"method": "Calculated by the harmonic theory of Allen and Feldman, in r²SCAN+rVV10 without spin, by our plane-wave PAW DFT code. That relaxed the cell's atoms again at its volume, to 0.003 eV/Å, and found its force constants by perturbation theory, at 500 eV and Γ. They were interpolated to 4×4×4 wavevectors, with the long-ranged forces of the Born charges. A mode's diffusivity sums its couplings to the others by the heat flux, and we gave that sum's delta function a Gaussian's standard deviation of 1.1 meV, which is four spacings of the lower half of the modes. The modes have Bose–Einstein statistics, and the structure is frozen at every temperature. Anharmonicity, the long free paths of sound waves, any electrons' heat and a film's interfaces are left out.", "known_error": "It usually reads low, and it failed its check on films. For about 55 bulk oxide glasses at room temperature, it gave a median 0.8 of the measured value, and 0.65 to 1.1 for eight in ten. About a quarter of those were measured as diffusivities, which we multiplied by our own heat capacities. For 19 oxide and nitride films the median was 0.8 too, but that range was 0.5 to 1.6, and it predicted the changes between one laboratory's films no better than assuming none. In–Zn and In–Ga–Zn oxides read 0.45 to 0.75, and no oxide of Hf or Zr could be checked. Other temperatures are nearly unchecked, and the cold values can be much lower still, as Si₃N₄'s was at 100 K.", "at_300_k_w_per_m_k": 0.984, "along_x_y_and_z_at_300_k_w_per_m_k": [1.01, 0.952, 0.99], "by_temperature_w_per_m_k": {"100 K": 0.464, "150 K": 0.667, "200 K": 0.813, "250 K": 0.914, "300 K": 0.984, "400 K": 1.07, "500 K": 1.12, "600 K": 1.15}}, "dielectric_response": {"method": "Perturbation theory in r²SCAN+rVV10 by our DFT code, on a shifted 2×2×2 mesh, with the ions' part from the harmonic modes at Γ. One soft mode can dominate that part in a cell.", "known_error": "These weren't themselves checked against measurements. In 356 oxide cells both constants were a median 2% above those of a method in VASP, whose static constant erred by about 25% against measured oxides. That one was 1.6 to 1.8 times too high for five of nine films with much La or Zr, and only 0.4 to 0.6 of the four highest measured constants, those of Nb₂O₅, SrTa₂O₆, LaLuO₃ and a bismuth borate.", "electronic_dielectric_constant": 4.65, "static_dielectric_constant": 24.0, "mean_born_charges_e": {"Hf": 5.29, "O": -2.58, "Zr": 5.15}}, "notes_on_the_results": {"remarks": ["1 of the 6 melts showed Bragg peaks at first, and ended amorphous only when cooled again, faster."]}, "run_times": ["r²SCAN+rVV10 relaxation, perturbation theory with a field and Allen–Feldman sums in our DFT code (99 atoms): 503 s on 16 vCPUs (AMD EPYC)."]}